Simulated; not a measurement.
{"subject": "Diffusion of one Ni adatom on Ru(0001) under 3% of biaxial compression", "series": ["Adatoms on Ru(0001) under 3% of biaxial compression, in which the adatom changes", "Ni adatoms on Ru(0001), under strain, in which the biaxial strain changes"], "substrate": "The cell has Ru₆₄ and one adatom, in 10.46 × 10.46 Å at 60°, and is 21.9 Å high. It was cut from the hcp crystal (a = 2.697 Å in r²SCAN+rVV10, and r²SCAN+rVV10's c/a of 1.577), with close-packed rows along x, and its lowest 32 atoms are held. The clean slab was relaxed in each semilocal method, also from one random shake, which found nothing lower by over 0.02 eV. No other reconstruction was tried, whatever the real face does.", "method": {"r²SCAN+rVV10": "Plane-wave PAW in the DFT code, with a cutoff of 510 eV (the middle of a smooth one), 3 × 3 k-points centred on Γ, Gaussian smearing of 0.15 eV extrapolated to zero, and a dipole correction. Spin is collinear, with a free moment. Each site and saddle is converged to 0.03 eV/Å on DFT's own forces, and each saddle's DFT curvature along its path is negative or nearly zero, unless a doubt says otherwise. Forces had an SCF tolerance of 1e-6 eV an atom, which is looser than the default. Each energy had the default, and the program's search for lower electronic states.", "PBEsol": "Converged in the same way at its own lattice constant (-0.2%), with a cutoff of 420 eV. Its points began at r²SCAN+rVV10's, and it had no search of its own for other sites or paths.", "RPBE": "Converged in the same way at its own lattice constant (+1.4%), with a cutoff of 420 eV. Its points began at r²SCAN+rVV10's, and it had no search of its own for other sites or paths.", "search": "The learned potential PET-OMat-S v1.0.0, corrected to this case's 12 r²SCAN+rVV10 points, proposed the structures. From 6 unlike places it found 2 sites and traced 2 paths between sites, and 4 exchanges with one surface atom, of which DFT followed the lowest if it came within about 0.6 eV of the hops. Every energy here is DFT's, but which sites a saddle joins, and the stability of each point in other directions, rest on that corrected potential. An exchange that DFT didn't follow can still end far below the adatom's lowest site.", "left_out": "The energies have no zero-point or thermal part, and no spin–orbit coupling. The cell is neutral, and the surface has no defects but those named."}, "known_errors": ["No measurement on a strained, capped, alloyed or partly covered metal was compared. Against 87 measured barriers on flat faces, mostly of metals, r²SCAN+rVV10's median error is 26% (0.08 eV), more often too high than too low, which misses our mark of 20%. Between cases that share an adatom or a substrate and differ by over 0.1 eV, it has the right order in 169 of 186 pairs, with a mean error of 47% of the mean difference. The measurements have errors too, and those of different laboratories sometimes differ severalfold. On the 67 that all three have, the median errors are 25% in r²SCAN+rVV10, 26% in PBEsol and 19% in RPBE.", "Against 26 measured adsorption energies of metal atoms, nearly all on metals, r²SCAN+rVV10's median error is 26% (0.53 eV; always guessing the measured median gives 15%), and it binds too strongly in 21. That misses our mark of 10%.", "A harder search from other starts, begun on another potential, was made for 24 random cases of this sort. It changed none of 31 barriers by over 0.03 eV, and 2 more had a value in only one of the searches. Rearranged structures are only met by chance, and it met one over 0.1 eV below the usual search's lowest in 1 of those cases. In one its lowest site was 1.6 eV (20%) higher.", "In 15 random cases on flat metals, two more layers with a finer k-mesh and more vacuum changed barriers by a mean of 0.01 eV (2% of their mean size) and at most 0.03 eV, and adsorption energies by a mean of 0.04 eV (1% or less of their mean size) and at most 0.14 eV. In 1 case the larger cell gave no barrier. In one more the two cells' lowest sites were unlike structures, 2.8 eV apart.", "In 11 random cases on flat metals, a wider cell changed barriers by a mean of 0.01 eV (3% of their mean size) and at most 0.07 eV, and adsorption energies by a mean of 0.04 eV (1% of their mean size) and at most 0.11 eV. In one more the two cells' lowest sites were unlike structures, 1.1 eV apart."], "meanings": "An adsorption energy is from the clean slab and the free atom, and is negative where the atom binds. A barrier for hopping is the highest saddle on the lowest route that was found from the adatom's lowest site to a copy of it, less that site's energy. A structure counts as rearranged, and not as a site, if an atom of the slab has left its place, or if the adatom lies over 2 Å below where it would touch the slab from above (by covalent radii).", "energies_eV": {"barrier for hopping, in the easiest direction": {"r²SCAN+rVV10": 0.213, "PBEsol": 0.206, "RPBE": 0.179}, "adsorption energy": {"r²SCAN+rVV10": -3.946, "PBEsol": -4.63, "RPBE": -3.531}}, "agreement_between_methods": ["The barrier for hopping spans 0.034 eV among these 3 methods, or 17% of their mean size.", "The adsorption energy spans 1.099 eV among these 3 methods, or 27% of their mean size.", "They agree on the sign of each energy that more than one of them gives."], "rates_per_second": {"about": "At 25, 100, 250 and 400 °C, for crossing one copy of that saddle from the site that its barrier counts from, by transition-state theory with no tunnelling or recrossing. Every method takes r²SCAN+rVV10's prefactors, which treat the adatom alone, on a held slab, as a quantum harmonic oscillator. The prefactors haven't been checked against measurements, and an error of 0.1 eV in a barrier changes a rate 49-fold at 25 °C and 5.6-fold at 400 °C.", "hopping, in the easiest direction": {"prefactor": "4.0e12, 4.0e12, 3.9e12, 3.9e12 (from vibrations of 3.2, 3.2 and 6.7 THz at the site, and 3.5 and 5.1 THz across the saddle)", "r²SCAN+rVV10": "1.0e9, 5.3e9, 3.5e10, 1.0e11", "PBEsol": "1.3e9, 6.6e9, 4.1e10, 1.1e11", "RPBE": "3.8e9, 1.5e10, 7.4e10, 1.8e11", "fastest_over_slowest": "3.8, 2.9, 2.1, 1.8"}}, "routes_in_r²SCAN+rVV10": {"barrier for hopping, in the easiest direction": "Routes of this height span the whole plane. On the corrected potential one of them has 2 moves, of 1.5 and 1.5 Å, and advances by (2.6, 0.0) Å."}, "sites_and_saddles_in_r²SCAN+rVV10": {"lowest site": {"place": "an hcp hollow (above an atom of the second layer)", "nearest_neighbours_A": "3 Ru at 2.39", "height_over_the_clean_slab's_outermost_atom_A": 1.83, "most_displaced_atom_of_the_slab": "Ru, by 0.06 Å", "adatom's_Bader_charge_e": 0.07, "adatom's_Hirshfeld_moment_muB": 0.47, "cell's_moment_muB": 0.51, "change_in_the_work_function_eV": -0.43, "atoms_around_the_adatom_A": "Ni 0.00 0.00 0.00; Ru 0.00 1.56 -1.81; Ru 1.35 -0.78 -1.81; Ru -1.35 -0.78 -1.81; Ru 2.62 1.51 -1.83; Ru -2.62 1.51 -1.83; Ru 0.00 -3.03 -1.83; Ru 0.00 0.00 -3.93"}, "saddle of the hop": {"energy_over_the_lowest_site_eV": 0.213, "place": "a bridge", "nearest_neighbours_A": "2 Ru at 2.35", "height_over_the_clean_slab's_outermost_atom_A": 1.91, "most_displaced_atom_of_the_slab": "Ru, by 0.06 Å", "adatom's_Bader_charge_e": 0.11, "adatom's_Hirshfeld_moment_muB": 0.88, "cell's_moment_muB": 0.96, "change_in_the_work_function_eV": -0.51, "adatom's_rough_share_of_the_motion_along_the_path": 0.97, "atoms_around_the_adatom_A": "Ni 0.00 0.00 0.00; Ru 0.63 -1.21 -1.91; Ru -0.73 1.15 -1.92; Ru 1.89 1.09 -1.87; Ru -2.00 -1.16 -1.88; Ru 0.60 3.37 -1.91; Ru 3.22 -1.17 -1.91; Ru -3.34 1.10 -1.92; Ru -0.71 -3.44 -1.92; Ru -0.71 -0.41 -4.03"}, "other site 1": {"energy_over_the_lowest_site_eV": 0.136, "place": "an fcc hollow (above no atom of the second layer)", "nearest_neighbours_A": "1 Ru at 2.41, 2 Ru at 2.42", "height_over_the_clean_slab's_outermost_atom_A": 1.91, "most_displaced_atom_of_the_slab": "Ru, by 0.04 Å", "adatom's_Bader_charge_e": 0.09, "adatom's_Hirshfeld_moment_muB": 0.61, "cell's_moment_muB": 0.62, "change_in_the_work_function_eV": -0.46, "atoms_around_the_adatom_A": "Ni 0.00 0.00 0.00; Ru 1.32 0.77 -1.87; Ru 0.00 -1.53 -1.87; Ru -1.33 0.77 -1.87; Ru 2.61 -1.51 -1.90; Ru 0.00 3.02 -1.90; Ru -2.62 -1.51 -1.90"}}, "clean_surface": {"work_function_eV": {"r²SCAN+rVV10": 5.3, "PBEsol": 5.3, "RPBE": 4.97}, "top_layer's_d_band_centre_from_the_Fermi_level_eV": {"r²SCAN+rVV10": {"Ru": -1.7}}}, "free_atom": {"moment_muB": {"r²SCAN+rVV10": 2.0, "PBEsol": 2.0, "RPBE": 2.0}}, "run_times": ["r²SCAN+rVV10 relaxation of a bulk metal in the DFT code (2 atoms): 12 s on 8 vCPUs (AMD EPYC).", "r²SCAN+rVV10 relaxation of a clean slab (64 atoms): 314 s on 16 vCPUs (AMD EPYC).", "search for sites and paths on the learned potential PET-OMat-S v1.0.0 (65 atoms): 108 s on 8 vCPUs (AMD EPYC).", "r²SCAN+rVV10 single points that steer the search in the DFT code, 3 runs (65 atoms): 19 to 25 s each on one H100.", "search for sites and paths on the learned potential PET-OMat-S v1.0.0, corrected to the DFT points so far, 3 runs (65 atoms): 56 to 127 s each on 8 vCPUs (Intel Xeon).", "r²SCAN+rVV10 points that settle a minimum, and its search for lower states, in the DFT code, 2 runs (65 atoms): 38 to 44 s each on one H100.", "r²SCAN+rVV10 points that settle a saddle, and its search for lower states, in the DFT code (65 atoms): 70 s on one H100.", "r²SCAN+rVV10 single point of a clean slab, with the search for lower states, in the DFT code (64 atoms): 529 s on 16 vCPUs (Intel Xeon).", "r²SCAN+rVV10 states of a free atom in the DFT code (1 atoms): 150 s on 8 vCPUs (AMD EPYC).", "r²SCAN+rVV10 single points for the adatom's vibrations in the DFT code, 2 runs (65 atoms): 38 to 58 s each on one H100.", "PBEsol relaxation of a bulk metal in the DFT code (2 atoms): 8 s on 8 vCPUs (AMD EPYC).", "PBEsol relaxation of a clean slab, 2 runs (64 atoms): 22 to 298 s each on 16 vCPUs (AMD EPYC).", "PBEsol single point of a clean slab, with the search for lower states, in the DFT code (64 atoms): 291 s on 16 vCPUs (AMD EPYC).", "PBEsol states of a free atom in the DFT code (1 atoms): 58 s on 8 vCPUs (AMD EPYC).", "PBEsol points that settle a minimum, and its search for lower states, in the DFT code, 2 runs (65 atoms): 27 s each on one H100.", "PBEsol points that settle a saddle, and its search for lower states, in the DFT code (65 atoms): 36 s on one H100.", "RPBE relaxation of a bulk metal in the DFT code (2 atoms): 8 s on 8 vCPUs (AMD EPYC).", "RPBE relaxation of a clean slab, 2 runs (64 atoms): 23 to 290 s each on 16 vCPUs (AMD EPYC).", "RPBE single point of a clean slab, with the search for lower states, in the DFT code (64 atoms): 247 s on 16 vCPUs (AMD EPYC).", "RPBE states of a free atom in the DFT code (1 atoms): 18 s on 8 vCPUs (AMD EPYC).", "RPBE points that settle a minimum, and its search for lower states, in the DFT code, 2 runs (65 atoms): 30 to 36 s each on one H100.", "RPBE points that settle a saddle, and its search for lower states, in the DFT code (65 atoms): 40 s on one H100."]}